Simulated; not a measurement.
{"material": "amorphous Ge₂₅Si₁₈Te₃₉S₁₈", "family": "selector and phase-change alloys", "design": {"base": "Te", "second": "Ge", "second_percent": 25, "third": "Si", "third_percent": 18, "fourth": "S", "fourth_percent": 18}, "nominal_atomic_percent": {"Ge": 25.0, "S": 18.0, "Si": 18.0, "Te": 39.0}, "method": "One cell of this glass, which learned potentials quenched from the melt and DFT then relaxed. One cell's values scatter about the glass's. The melts were cooled under a load, which was chosen to bring six trial glasses near their measured densities. So fast a quench leaves more disorder than a real glass has, and the composition may really crystallise or unmix. VASP then calculated the cells in r²SCAN+rVV10 at one k-point, without spin. A cell counts as relaxed if no force is over 0.15 eV/Å. A learned potential proposes how the ions follow a strain or a field, and directions in which it slides are pinned. That can leave one cell's modulus a fifth too high. The moduli are Voigt's averages, an upper bound. Neighbours are counted within 0.4 Å of the sum of their covalent radii but not across four-membered rings, and their means are over the atoms. The mean bond length averages each kind of bond's median. The formation energy is from the elements' crystals and molecules, whose runs had their own cutoff and k-meshes, with no correction. The electrons' responses are plain r²SCAN's. The spectrum is of independent electrons on a finer mesh, with the empty bands raised by HSE06's shift. Tauc's line is fitted where α is 100,000 to 400,000 per cm. The index is at 1550 nm, from that spectrum alone. The index leaves out the defects' absorption, below the Tauc gap or under 0.25 eV in r²SCAN. A nearly gapless cell's index can be a fifth from the others'.", "check_against_measurements": {"summary": "Against measurements on chalcogenide films and glasses, this method's mean error, and its root-mean-square error in a change, were: density 3% low and 4% (32 cases, and 1 with no value); Young's modulus 14% low and 20% (32 cases); index 7% high and 11% (18 cases); dielectric constant κ 4% high and 24% (8 cases, and 2 with no value); Tauc gap 22% low and 29% (27 cases). Over amorphous materials of all sorts, they were 1% high and 2% for 50 bond lengths, and 1% high and 13% for 53 coordination numbers. Between like materials the Tauc gap did no better than predicting no change. There were too few cases to judge dielectric constant κ. No formation energy or thermal conductivity was compared.", "properties": {"density": {"bar": "met", "least_change_taken_as_resolved": "10%"}, "Young's modulus": {"bar": "missed, with an error in a change of 20%, against a bar of 13% and 44% for predicting no change", "least_change_taken_as_resolved": "22%"}, "refractive index": {"bar": "missed, with an error in a change of 11%, against a bar of 3.5% and 22% for predicting no change", "least_change_taken_as_resolved": "13%"}, "mean bond length": {"bar": "missed, with an error in a change of 2.7% among films, against a bar of 2% and 22% for predicting no change", "least_change_taken_as_resolved": "4%"}, "mean coordination number": {"bar": "missed, with an error in a change of 13% (15% among films), against a bar of 10% and 69% for predicting no change", "least_change_taken_as_resolved": "17%"}}, "failed": {"Tauc gap, between like materials": "an error in a change of 29%, against a bar of 9% and 24% for predicting no change"}}, "atoms_in_the_cell": {"Ge": 25, "S": 18, "Si": 18, "Te": 39}, "density_g_per_cm3": 4.305, "youngs_modulus_gpa": 23.01, "mean_coordination": 2.88, "mean_bond_length_angstrom": 2.505, "formation_energy_ev_per_atom": -0.117, "static_dielectric_constant": 16.019, "refractive_index": 3.372, "tauc_gap_ev": 0.573, "bulk_modulus_gpa": 16.993, "shear_modulus_gpa": 9.029, "electronic_dielectric_constant": 10.089, "hse06_gap_between_levels_at_gamma_ev": 1.061, "failures": [], "structure_from_the_learned_potential": {"cubic_cell_side_angstrom": 14.462, "positions_angstrom": {"Ge": [[3.042, 4.763, 3.685], [7.674, 4.995, 8.227], [3.421, 3.697, 1.407], [5.513, 0.914, 0.198], [3.756, 11.994, 9.068], [10.335, 9.588, 10.65], [7.507, 13.748, 5.105], [14.163, 9.663, 13.683], [1.457, 9.414, 10.413], [10.27, 5.677, 4.95], [3.346, 4.169, 13.08], [12.687, 10.34, 9.741], [13.822, 11.171, 7.553], [11.01, 13.317, 3.71], [3.017, 0.657, 3.299], [6.217, 12.162, 8.367], [7.458, 13.051, 2.721], [1.928, 0.411, 7.241], [5.113, 8.378, 10.999], [9.88, 2.057, 8.452], [3.346, 5.383, 7.163], [8.978, 6.219, 2.868], [5.703, 0.487, 6.261], [5.368, 2.891, 5.704], [2.332, 5.115, 10.796]], "S": [[10.32, 11.256, 12.337], [14.41, 14.124, 14.286], [4.826, 9.568, 5.852], [1.944, 8.182, 4.928], [8.004, 8.152, 4.881], [7.321, 6.4, 12.612], [10.889, 7.253, 6.476], [1.574, 2.071, 1.788], [4.321, 8.735, 2.426], [0.287, 13.354, 3.241], [5.469, 11.993, 2.436], [12.488, 2.574, 4.272], [12.732, 3.682, 0.914], [9.191, 0.153, 11.772], [10.969, 13.175, 9.485], [12.1, 2.67, 7.823], [12.185, 5.401, 9.526], [13.67, 8.314, 9.104]], "Si": [[7.479, 11.617, 6.27], [12.427, 4.736, 4.367], [4.0, 8.213, 4.47], [1.262, 6.334, 4.048], [6.091, 9.964, 2.588], [13.216, 12.563, 4.53], [1.725, 0.814, 0.027], [10.694, 0.717, 10.305], [13.064, 3.439, 9.545], [6.729, 9.867, 4.866], [6.151, 7.346, 14.182], [9.516, 12.653, 10.988], [13.109, 6.939, 10.674], [11.643, 2.49, 2.317], [12.762, 5.482, 2.141], [0.06, 12.467, 1.241], [7.187, 4.548, 13.701], [9.093, 8.348, 6.711]], "Te": [[9.22, 3.435, 2.311], [7.871, 14.3, 0.463], [9.525, 3.686, 13.964], [9.831, 0.354, 5.503], [1.708, 2.166, 12.424], [2.632, 2.691, 5.289], [9.453, 11.345, 2.919], [11.11, 7.28, 1.712], [7.656, 7.569, 8.638], [3.852, 7.778, 13.345], [1.11, 3.529, 9.0], [5.339, 2.101, 2.556], [5.103, 5.973, 4.902], [12.524, 11.067, 0.932], [1.943, 10.444, 7.824], [6.685, 0.214, 8.648], [2.599, 14.187, 9.709], [0.504, 6.629, 1.672], [13.214, 10.143, 5.176], [14.145, 5.697, 5.889], [13.675, 13.705, 6.804], [8.889, 3.847, 10.198], [5.707, 2.766, 12.594], [11.429, 0.163, 1.472], [1.905, 10.952, 0.613], [5.233, 3.8, 8.315], [3.815, 10.743, 11.37], [14.311, 11.446, 11.491], [7.566, 9.271, 0.63], [9.711, 10.771, 7.075], [11.577, 7.931, 12.377], [3.205, 7.162, 9.288], [6.017, 5.378, 1.323], [0.488, 6.344, 12.244], [7.394, 11.319, 10.53], [3.682, 13.316, 5.818], [3.589, 13.568, 0.032], [12.618, 1.876, 11.517], [8.677, 3.9, 6.064]]}}, "structure_relaxed_by_dft": {"cubic_cell_side_angstrom": 14.482, "positions_angstrom": {"Ge": [[3.045, 4.786, 3.628], [7.621, 4.918, 8.178], [3.486, 3.71, 1.346], [5.555, 0.995, 0.134], [3.689, 11.965, 9.021], [10.305, 9.487, 10.852], [7.504, 13.728, 5.135], [14.225, 9.737, 13.583], [1.401, 9.387, 10.418], [10.284, 5.737, 5.024], [3.383, 4.213, 13.101], [12.587, 10.234, 9.678], [13.757, 11.122, 7.478], [11.026, 13.408, 3.685], [3.116, 0.674, 3.191], [6.18, 12.063, 8.356], [7.464, 13.071, 2.73], [1.914, 0.404, 7.164], [5.128, 8.572, 11.013], [9.9, 2.017, 8.42], [3.335, 5.38, 7.188], [8.972, 6.341, 2.964], [5.632, 0.411, 6.268], [5.32, 2.821, 5.677], [2.439, 5.151, 10.731]], "S": [[10.309, 11.261, 12.395], [0.016, 14.113, 14.2], [4.893, 9.516, 5.884], [1.978, 8.214, 4.888], [8.08, 8.121, 4.941], [7.368, 6.509, 12.585], [10.858, 7.166, 6.698], [1.636, 2.048, 1.731], [4.428, 8.663, 2.447], [0.314, 13.431, 3.198], [5.464, 11.963, 2.568], [12.428, 2.62, 4.308], [12.77, 3.751, 0.965], [9.157, 0.107, 11.762], [10.901, 13.141, 9.469], [12.042, 2.866, 7.872], [11.976, 5.301, 10.27], [13.678, 8.176, 9.155]], "Si": [[7.499, 11.581, 6.298], [12.42, 4.778, 4.415], [4.046, 8.175, 4.493], [1.277, 6.376, 4.017], [6.144, 9.959, 2.633], [13.248, 12.639, 4.452], [1.774, 0.793, 14.451], [10.667, 0.682, 10.3], [12.974, 3.467, 9.669], [6.791, 9.822, 4.897], [6.2, 7.431, 14.176], [9.497, 12.627, 11.003], [13.231, 6.908, 10.835], [11.653, 2.54, 2.325], [12.724, 5.55, 2.19], [0.133, 12.537, 1.207], [7.239, 4.647, 13.67], [9.073, 8.3, 6.834]], "Te": [[9.22, 3.475, 2.293], [7.845, 14.23, 0.429], [9.554, 3.742, 13.975], [9.851, 0.263, 5.614], [1.812, 2.162, 12.392], [2.583, 2.696, 5.214], [9.496, 11.407, 2.905], [11.093, 7.362, 1.72], [7.494, 7.501, 8.648], [3.9, 7.897, 13.358], [0.942, 3.655, 9.01], [5.458, 2.184, 2.532], [5.098, 5.912, 4.952], [12.622, 11.101, 0.855], [1.867, 10.37, 7.822], [6.595, 0.118, 8.668], [2.581, 14.215, 9.631], [0.451, 6.679, 1.672], [13.246, 10.202, 5.001], [14.198, 5.731, 5.87], [13.702, 13.709, 6.768], [8.807, 3.739, 10.166], [5.765, 2.892, 12.552], [11.511, 0.234, 1.448], [2.045, 11.062, 0.687], [5.184, 3.717, 8.316], [3.669, 10.851, 11.392], [14.234, 11.458, 11.361], [7.624, 9.336, 0.647], [9.689, 10.728, 7.191], [11.888, 8.124, 12.595], [3.365, 7.256, 9.219], [6.1, 5.46, 1.294], [0.7, 6.373, 12.3], [7.382, 11.284, 10.562], [3.623, 13.242, 5.798], [3.674, 13.578, 0.116], [12.707, 1.661, 11.456], [8.533, 3.929, 5.913]]}}, "run_times": ["melt and quench on a learned NEP in LAMMPS, and an anneal on PET-MAD-S 1.6, 6 runs (100 atoms): 792 to 859 s each on 4 vCPUs (Intel Xeon).", "r²SCAN+rVV10 relaxation in VASP, 6 runs (100 atoms): 641 to 2,572 s each on 16 vCPUs (AMD EPYC).", "r²SCAN response to a field in VASP, 4 runs (100 atoms): 2,059 to 3,587 s each on 16 vCPUs (AMD EPYC).", "r²SCAN+rVV10 force constants in VASP, 4 runs (100 atoms): 599 to 896 s each on 16 vCPUs (AMD EPYC, Intel Xeon).", "r²SCAN+rVV10 elastic constants in VASP, 6 runs (100 atoms): 1,021 to 1,768 s each on 16 vCPUs (AMD EPYC).", "HSE06 levels in VASP, 4 runs (100 atoms): 138 to 273 s each on 16 vCPUs (AMD EPYC).", "r²SCAN optical spectrum in VASP, 4 runs (100 atoms): 660 to 1,052 s each on 16 vCPUs (AMD EPYC)."]}